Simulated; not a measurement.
{"kind": "a ferroelectric domain wall in a random alloy", "material": "Al₀.₇₀₄Sc₀.₂₉₆N", "phase": "wurtzite (P6₃mc), whose non-polar parent has flat hexagonal layers. That phase is assumed, and needn't be the stable one, nor switch in practice", "condition": "on its own relaxed lattice", "wall": "180° wall on (21-30), an IDB* with a kink every 2½ cells, whose step moves those kinks", "method": "Plane-wave PAW DFT at 0 K, with no applied field and no zero-point energy, in the DFT code, whose builds are named with the runs below. The main method is r²SCAN+rVV10, on whose forces the structures were relaxed. The periodic cell has 216 sites and two walls, and is 29 Å long. It holds one random arrangement (number 1), with the guests spread evenly over the planes, and its lattice is the single domain's, relaxed in the host's shape. The wall's energy is the mean of four walls, from two cells in which the domains have changed places, so that the alloy's local preference for either domain cancels. One wall was then put at four places, 1.1 Å apart, which climbing elastic bands join. The learned potential PET-MAD proposed starts and steps. It relaxed 6 shaken copies of each single domain, 11 of each place of the wall and several starting paths for each band, and DFT tried the lowest. A copy of a single domain in which a row had reversed wasn't counted, though in a rich alloy one can be lower. The values in r²SCAN, PBEsol, LDA and HSE06 are single points on the main method's structures, stretched as each one's lattice of the pure host is, which tend to agree better than separate relaxations would. In a rich alloy the pure host's stretch leaves the other methods under stress. The DFT code's energies are on a shifted 2×2×1 k-mesh, at a cutoff of 540 eV (510 in HSE06). Its search for lower electronic states was on for each of those points, which were closed shells, without spin. Each step reverses only two columns, so its barrier goes by the few cations in those, and no mean is given.", "numerical_checks": "One arrangement in a small cell is only a sample. Along one series of AlScN the wall's energy strayed from a smooth trend by up to about 20%. Barriers hold only for the cell that is named, since in AlN eight lone defects' effects on one changed by 100% of their mean size, on average, in a cell of twice the area.", "series": ["The 180° wall on (21-30), an IDB* with a kink every 2½ cells, whose step moves those kinks, in AlN alloyed with Sc, in arrangement 1, changing the share of its Al that is replaced", "The 180° wall on (21-30), an IDB* with a kink every 2½ cells, whose step moves those kinks, in AlN with about 29% of its Al replaced, in arrangement 1, changing the guests"], "lab_check": "No measured barrier or binding energy was found, nor any directly measured wall energy, so those are unchecked. The main method met five of six marks on walls' structure and gap, which were set beforehand. At GaN's (10-10) wall one domain's Ga layers lie 7.5 pm along c from the other's N layers, against a measured 8 ± 1 (7% less), and the wall expands by 4.7 pm, against 0 ± 4, which is the miss (1.7% of the planes' spacing; Labat et al., doi:10.1021/acsnano.5b03857). That plane is lower than (11-20), as is seen. The gap there is unchanged within 0.4%, where luminescence suggests a fall of 0.55% (arXiv:1607.04036). That met its mark only barely, so small changes of a gap shouldn't be trusted. In GaN with 31% Sc, the steps between facing columns are 2% larger for the metals, and 15% smaller for N, than those imaged in a film that its authors modelled at that share (arXiv:2312.08645).", "wall_energy_mJ_per_m2": {"r²SCAN+rVV10": 232, "r²SCAN": 223, "PBEsol": 216, "LDA": 227, "HSE06": 220}, "agreement": "The methods agree on the sign of the wall's energy, and span 7% of the largest value.", "frame": "The wall lies in the xy plane, with the domain A above it and B below, and a step moves it upwards, so that B grows. From the non-polar parent, A's cations are shifted against its anions towards +x, and B's towards −x, and at a 90° wall both towards +z as well. A row is a line of atoms along x.", "steps": [{"band": 1, "cations_in_the_rows_that_reverse": {"Al": 2, "Sc": 2}, "barrier_upwards_and_downwards_eV": {"r²SCAN+rVV10": [0.488, 0.254], "r²SCAN": [0.499, 0.264], "PBEsol": [0.448, 0.254], "LDA": [0.457, 0.262], "HSE06": [0.502, 0.266]}}, {"band": 2, "cations_in_the_rows_that_reverse": {"Al": 2, "Sc": 2}, "barrier_upwards_and_downwards_eV": {"r²SCAN+rVV10": [0.231, 0.504], "r²SCAN": [0.24, 0.514], "PBEsol": [0.232, 0.482], "LDA": [0.239, 0.5], "HSE06": [0.24, 0.515]}}, {"band": 3, "cations_in_the_rows_that_reverse": {"Al": 3, "Sc": 1}, "barrier_upwards_and_downwards_eV": {"r²SCAN+rVV10": [0.661, 0.607], "r²SCAN": [0.653, 0.603], "PBEsol": [0.59, 0.528], "LDA": [0.616, 0.552], "HSE06": [0.627, 0.573]}}], "in_r²SCAN+rVV10": {"lattice_Å": {"a": 3.234, "c": 5.038}, "shift_between_the_domains_as_a_share_of_the_pure_host's": 0.946, "wall's_area_in_the_cell_Å2": 86.2, "pure_host's_wall_energy_mJ_per_m2": 292, "bonds_and_charges": {"about": "An ion's neighbours are the counter-ions within 1.27 times the mean of its three shortest bonds.", "in_a_single_domain": {"Al": {"ions_by_number_of_neighbours": {"4": 76}, "shortest_mean_longest_bond_Å": [1.846, 1.91, 1.988], "least_and_most_Bader_charge": [2.48, 2.5]}, "N": {"least_and_most_Bader_charge": [-2.5, -1.97]}, "Sc": {"ions_by_number_of_neighbours": {"4": 31, "5": 1}, "shortest_mean_longest_bond_Å": [2.002, 2.07, 2.606], "least_and_most_Bader_charge": [1.87, 1.9]}}, "within_2.9_Å_of_the_walls": {"Al": {"ions_by_number_of_neighbours": {"4": 33}, "shortest_mean_longest_bond_Å": [1.839, 1.91, 2.007], "least_and_most_Bader_charge": [2.48, 2.5]}, "N": {"least_and_most_Bader_charge": [-2.5, -1.97]}, "Sc": {"ions_by_number_of_neighbours": {"4": 15}, "shortest_mean_longest_bond_Å": [1.99, 2.061, 2.151], "least_and_most_Bader_charge": [1.86, 1.89]}}}}, "gap_on_the_k-mesh,_which_misses_Γ,_in_a_single_domain_and_with_the_walls_eV": {"r²SCAN+rVV10": [4.06, 3.96], "HSE06": [4.98, 4.88]}, "structure_in_r²SCAN+rVV10": {"about": "The atoms within 2.9 Å of the plane where the domains were joined, in Å.", "cell": [[10.076, 0.0, 0.0], [0.0, 8.557, 0.0], [0.05, 3.021, 28.677]], "atoms": ["Al -0.405 2.441 -2.851", "N 7.761 2.464 -2.888", "Al 2.033 4.230 -2.532", "N 0.114 4.279 -2.500", "Al 7.204 4.272 -2.519", "N 5.352 4.362 -2.590", "Al -0.526 7.942 -1.776", "N 2.727 8.099 -1.890", "Sc 4.788 7.945 -1.860", "N 7.605 7.947 -1.788", "Al 2.036 1.208 -1.530", "N 0.087 1.187 -1.490", "Al 7.174 1.282 -1.520", "N 5.285 1.306 -1.558", "Al -0.421 4.914 -0.773", "N 2.657 4.807 -0.874", "Sc 4.760 4.850 -0.700", "N 7.687 4.890 -0.746", "Sc 2.205 6.758 -0.443", "N 0.055 6.713 -0.446", "Al 7.131 6.685 -0.391", "N 5.147 6.775 -0.223", "Al 0.214 1.744 0.324", "N 2.212 1.600 0.341", "Sc 5.137 1.795 0.415", "N 7.275 1.930 0.258", "Sc 2.494 3.586 0.778", "N -0.225 3.606 0.697", "Al 7.845 3.636 0.713", "N 4.594 3.658 0.962", "Al 0.189 7.303 1.367", "N 2.105 7.382 1.505", "Al 5.331 7.247 1.575", "N 7.231 7.169 1.403", "Al 2.792 0.522 1.841", "N -0.324 0.538 1.644", "Sc 7.700 0.573 1.752", "N 4.737 0.440 1.970", "Al 0.173 4.257 2.512", "N 2.034 4.160 2.705", "Al 5.320 4.230 2.568", "N 7.244 4.210 2.447", "N -0.380 6.048 2.645", "Al 7.799 6.032 2.752"]}, "run_times": ["r²SCAN+rVV10 relaxation of the unit cell, with starts or steps proposed by the learned potential PET-MAD, and its Berry phases (4 atoms): 26 s on 8 vCPUs (AMD EPYC).", "r²SCAN+rVV10 relaxations and elastic bands of a clean wall in the DFT code, with starts or steps proposed by the learned potential PET-MAD (108 atoms): 710 s on 8 vCPUs (AMD EPYC).", "r²SCAN+rVV10 single points, with a search for lower electronic states (108 atoms): 142 s on 8 vCPUs (AMD EPYC).", "r²SCAN+rVV10 relaxations of the alloy's two single domains, in the DFT code, with starts or steps proposed by the learned potential PET-MAD (216 atoms): 365 s on 8 vCPUs (AMD EPYC).", "r²SCAN+rVV10 relaxations of the alloy with the wall at one place, in the DFT code, with starts or steps proposed by the learned potential PET-MAD, 5 runs (216 atoms): 214 to 436 s each on 8 vCPUs (AMD EPYC).", "r²SCAN+rVV10 elastic bands of one step of the wall, in the DFT code, with starts or steps proposed by the learned potential PET-MAD, 2 runs (216 atoms): 1,843 to 1,990 s each on 8 vCPUs (AMD EPYC).", "r²SCAN+rVV10 elastic bands of one step of the wall, in the DFT code, with starts or steps proposed by the learned potential PET-MAD (216 atoms): 1,217 s on 16 vCPUs (AMD EPYC).", "r²SCAN+rVV10 single points, with a search for lower electronic states (216 atoms): 1,334 s on 16 vCPUs (AMD EPYC).", "r²SCAN relaxation of the unit cell, with starts or steps proposed by the learned potential PET-MAD, and its Berry phases (4 atoms): 22 s on 8 vCPUs (AMD EPYC).", "r²SCAN single points, with a search for lower electronic states (216 atoms): 1,267 s on 16 vCPUs (AMD EPYC).", "PBEsol relaxation of the unit cell, with starts or steps proposed by the learned potential PET-MAD, and its Berry phases (4 atoms): 20 s on 8 vCPUs (AMD EPYC).", "PBEsol single points, with a search for lower electronic states (216 atoms): 271 s on 16 vCPUs (AMD EPYC).", "LDA relaxation of the unit cell, with starts or steps proposed by the learned potential PET-MAD, and its Berry phases (4 atoms): 17 s on 8 vCPUs (AMD EPYC).", "LDA single points, with a search for lower electronic states (216 atoms): 280 s on 16 vCPUs (AMD EPYC).", "HSE06 relaxation of the unit cell, with starts or steps proposed by the learned potential PET-MAD (4 atoms): 19 s on 8 vCPUs (AMD EPYC).", "HSE06 single points, with a search for lower electronic states (216 atoms): 144 s on one H200."]}